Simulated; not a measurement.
{"fragment": "ZnCl2", "formula": "ZnCl2", "covered_by": "Zn*, 16 in the cell, or 15.7 a nm²", "face": "Ru(0001)", "about": "Part of a network of reactions for the thermal atomic layer deposition of Ru on itself. The slab was cut from the crystal at rev-vdW-DF2's lattice (a = 2.711, c = 4.276 Å), and is 6.4 Å thick, with its lowest 50% of atoms held. In rev-vdW-DF2's tests of this slab with Cl, CO and an adatom, a finer k-mesh than the energies' moved an energy of adsorption by up to 0.01 eV (0.5%), a wider cell (where the site was the same) by 0.01 eV (0.6%), and more held layers by 0.07 eV (3.3%), where the percentages are of those energies' mean size.", "method": "Plane-wave PAW DFT in our DFT code. rev-vdW-DF2 made the structures and vibrations, from starts that learned potentials proposed, and r²SCAN+rVV10, optB88-vdW and RPBE are single points on those structures. optB88-vdW is close kin to rev-vdW-DF2, so their agreement shows little. RPBE has no dispersion, so it binds large fragments too weakly, to the slab and to each other. A star marks what is adsorbed. Energies are electronic, with no zero-point energy unless they say so. PET-MAD ran with D3 dispersion. The slab is Ru64, with its lowest 32 atoms held, in a cell of 1.02 nm² by 25 Å, with a dipole correction. Its k-mesh is 2×2 shifted for structures and 3×3 shifted for energies, which are extrapolated from a Gaussian smearing of 0.2 eV. Each energy had a search for lower electronic states. rev-vdW-DF2's also tested for a magnet, and the other methods have spin only where it found one. In a bond or a structure the slab's atoms are marked (s) and the layer's (l), and z is from the slab's highest atom under the layer alone. Atoms count as bonded within 1.22 times the sum of their covalent radii plus 0.1 Å, and hollows of different stacking aren't told apart. Wavenumbers are with the slab held still, so by the reduced mass the stretch of a bond to one of its atoms is too low, by up to about half where that atom is much the lighter. The layer is held still too, so the stretch of a heavy atom's bond to one of its light atoms can be several times too low. The layer serves as the surface. Its atoms stay near their places in the lowest arrangement found in which all touch the slab, and none of the slab's moves by over about 1.8 Å. Each energy is taken against that layer alone. Whatever the equation names is added to the whole layer. Whether such a layer would form, or last at a process's temperature, isn't tested here.", "the_layer_alone_in_rev-vdW-DF2": {"copies_by_their_bonds": {"Zn to 3 Ru": 16}, "contacts_of_bonding_length_between_copies": {"Zn–Zn": 48}}, "known_errors": ["Against 9 binding energies of H, O and small molecules on Ru, Rh and Ir, derived from measurements, the mean absolute error was 0.33 eV (29% of the mean size) in rev-vdW-DF2, 0.49 (43%) in r²SCAN+rVV10, 0.33 (29%) in optB88-vdW and 0.29 (25%) in RPBE. In rev-vdW-DF2, all of them were too strong. RPBE's error is mostly that of NH₃ and two alkanes, which it binds too weakly or not at all. In rev-vdW-DF2, 7 differences between them of over 0.2 eV (0.61 on average) were 25% off, and 100% had the right sign. So rev-vdW-DF2 missed our pass mark (0.2 eV and 25%, with differences under 50% off and 85% right in sign). Trends between faces are barely tested. No measured case had a halogen, a precursor or a large ligand, or was on Mo or a compound.", "In all 26 whole reactions that were checked against tabulated enthalpies (of metal halides, carbonyls and RuO₄), all four methods put the way from the gaseous precursor to the film too far uphill, by a mean 1.6 to 1.9 eV a molecule (47% to 57% of the mean size). Their spread doesn't show this error, and how it's shared among the steps is unknown.", "That check is of clean faces. Among spectators only two values were checked, water's binding among O on Ru and CO's barrier to burning among O on Rh (with 0.44 of a layer, against the measured 0.5), and the mean absolute error was 0.18 eV (20% of the mean size) in rev-vdW-DF2, 0.33 (37%) in r²SCAN+rVV10, 0.18 (21%) in optB88-vdW and 0.27 (30%) in RPBE. These are too few for a pass.", "A lower arrangement may exist. A fragment that is no step's reactant has seldom had such a start.", "Of 161 random states and tops on covered faces, a search twice as long from another seed found one lower by over 0.1 eV for 29 (18%), by 1.12 eV at most, and only a higher one for 25. It found one for 1 of the 2 that had none.", "In 14 random cases with no spin in the narrower cells, VASP's r²SCAN+rVV10 gave the saddles' heights over their two ends within 0.008 eV of this program's on average (1.0% of their mean size), and 0.04 eV at worst."], "search": "The learned potential PET-MAD relaxed 112 starts, and then 64 changes to the lowest. Another learned potential relaxed the lowest again, with more starts. DFT relaxed 5 of the proposed structures.", "reaction": "ZnCl2(g) → ZnCl2*", "its_energy_eV": {"covered": {"rev-vdW-DF2": -0.92, "r²SCAN+rVV10": -1.24, "optB88-vdW": -0.99, "RPBE": -0.13, "range": "1.11 eV, 135% of their mean size (0.32 eV without RPBE)", "signs": "agree"}, "clean": {"rev-vdW-DF2": -1.94, "r²SCAN+rVV10": -2.26, "optB88-vdW": -1.96, "RPBE": -0.8}}, "rise_from_the_clean_face_eV": {"rev-vdW-DF2": 1.02, "r²SCAN+rVV10": 1.01, "optB88-vdW": 0.97, "RPBE": 0.67, "range": "0.35 eV, 38% of their mean size (0.05 eV without RPBE)", "signs": "agree"}, "in_rev-vdW-DF2": {"bonded": "Zn to 3 Zn; Cl to 1 Zn", "bonded_on_the_clean_face": "Zn to 2 Ru; Cl to 1 Ru (×2)", "bonds_to_the_slab_Å": {"Zn1–Zn(l)": [2.62, 2.63, 2.74], "Cl2–Zn(l)": [2.42]}, "own_bonds_Å": {"Zn1–Cl2": 2.41, "Zn1–Cl3": 2.14}, "bader_charge_e": -0.51, "bader_charges_e": {"Zn1": 0.62, "Cl2": -0.57, "Cl3": -0.56}, "work_function_eV": {"the_layer_alone": 4.74, "with_it": 5.79}, "wavenumbers_cm-1": "26 34 40 43 55 106 156 211 379", "structure_Å": "Zn1 0.00 0.00 4.29; Cl2 -2.08 -1.18 4.61; Cl3 1.09 0.62 6.03; Zn(l) -1.15 0.97 2.14; Zn(l) 1.55 0.90 2.22; Zn(l) 0.26 -1.47 2.14; Zn(l) -2.54 -1.46 2.24"}, "doubts": ["Some of these results are doubtful; see the notes after them."], "notes_on_the_results": {"doubts": ["In rev-vdW-DF2 4 of 5 starts of ZnCl2* on the clean face didn't stay as they were. The lowest of those became Zn* + 2 Cl*, 1.21 eV below the given state, which may be short-lived."]}, "run_times": ["a search for a fragment's layers with the learned potential PET-MAD (82 atoms): 614 s on 16 vCPUs (AMD EPYC).", "anneals by molecular dynamics, and relaxations with a learned potential, and not DFT (80 atoms): 106 s on one shared H100.", "relaxations with a learned potential, and not DFT, 2 runs (80 to 83 atoms): 1 to 14 s each on one shared H100.", "rev-vdW-DF2 relaxation of a slab in our DFT code, 7 runs (80 to 83 atoms): 33 to 200 s each on 16 vCPUs (AMD EPYC, Intel Xeon).", "rev-vdW-DF2 single point on a slab in our DFT code, with a search for lower electronic states, 4 runs (80 to 83 atoms): 26 to 571 s each on 16 vCPUs (AMD EPYC, Intel Xeon).", "a search for a fragment's poses with the learned potential PET-MAD (83 atoms): 397 s on 16 vCPUs (Intel Xeon).", "r²SCAN+rVV10 single point on a slab in our DFT code, with a search for lower electronic states, 2 runs (80 to 83 atoms): 198 to 320 s each on 16 vCPUs (Intel Xeon).", "optB88-vdW single point on a slab in our DFT code, with a search for lower electronic states, 2 runs (80 to 83 atoms): 58 to 63 s each on 16 vCPUs (AMD EPYC).", "RPBE single point on a slab in our DFT code, with a search for lower electronic states, 2 runs (80 to 83 atoms): 57 to 85 s each on 16 vCPUs (Intel Xeon).", "rev-vdW-DF2 force constants of an adsorbate by finite differences in our DFT code (83 atoms): 484 s on 16 vCPUs (Intel Xeon)."]}